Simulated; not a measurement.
{"property": "adsorption energy", "adsorbate": "CO", "adsorbate_name": "carbon monoxide", "adsorbate_formula": "CO", "surface": "bare CoSi₂(111), ending in a Si–Co–Si trilayer", "series": ["Adsorption of light diatomic gases on bare CoSi₂(111), ending in a Si–Co–Si trilayer, changing the molecule", "Adsorption of CO on bare silicides and aluminides, changing the compound"], "definition": "The energy of the slab with one adsorbate, less those of the relaxed clean slab and the free adsorbate, so that a negative one means binding. It has no zero-point, thermal or spin–orbit term.", "method": "Plane-wave PAW DFT, with a dipole correction and Gaussian smearing of 0.2 eV, extrapolated to none. r²SCAN+rVV10 relaxed the slabs at a cutoff of 570 eV with a shifted 3×3 mesh. rev-vdW-DF2, vdW-DF2 and RPBE each relaxed the lowest structure and its references again, with no search of its own (so a looser form may be lower in it) and with the slab scaled to its own lattice, at 510 eV (570 for vdW-DF2). The free adsorbate is in a box, at Γ with 0.01 eV of smearing. The DFT code's cutoffs are the middle of a smooth edge, and its single points have its search for lower electronic states. The slab's runs have no spin.", "slab": "The slab was cut from the bulk crystal, with 3 Si–Co–Si trilayers. The lowest is held at the bulk's places. Its cell has 54 Si and 27 Co, and one adsorbate on one side, which is 0.91 per nm².", "search": "The learned potential PET-MAD with D3 and another learned potential proposed poses from 208 starts and 24 further moves. DFT took a few steps in 6 trials, and went on to relax 1. The search was for the whole molecule, and didn't look for its reactions, whose products may lie much lower. Starts were put in contact, so a barrier may lie between the gas and a structure here.", "known_errors": "This sort of face wasn't checked against measurements. On others r²SCAN+rVV10 mostly bound small adsorbates too strongly, with mean errors of 23% for atoms, radicals and CO on bare metals, 31% for other molecules there and 41% on bare conducting compounds. Against the RPA on its own structures, on Cu, Ru, Mo and TiN, r²SCAN+rVV10 bound molecules more strongly by 0.42 eV on average (44%, in 38 cases), and atoms and radicals by 0.45 eV (12%, in 17). rev-vdW-DF2 did so by 21% and 13%. In 70 random cases, two searches that were at least as thorough as this one differed by over 0.05 eV in five (by up to 1.2 eV, or about 50%), and in a sixth only one of them found a minimum with the molecule whole. So a lower structure is missed in a few per cent or more. In 25 cases, 1.3 to 2 times the area moved the energy by 0.02 eV on average (1%), and 0.19 at most. On ten metallic faces two more held layers moved CO's and O's energies by 0.06 eV on average (2%), and by 0.13 at most.", "adsorption_energy_eV": {"r²SCAN+rVV10": -1.95, "rev-vdW-DF2": -1.74, "vdW-DF2": -1.09, "RPBE": -1.37}, "agreement": "The 4 functionals agree on the sign. They span 0.86 eV, or 44% of r²SCAN+rVV10's value.", "log10_of_the_desorption_rate_per_s": {"about": "Only an estimate, which takes the binding energy for the barrier. Its prefactor of 1e15 per second is assumed, and could be off by two or three powers of ten. Each 0.1 eV of error in the energy is about another, and r²SCAN+rVV10 mostly binds too strongly, so the true rate is probably higher, and may lie outside the range. A reaction may come first.", "150 °C": {"r²SCAN+rVV10": -8, "range_over_the_functionals": [-8, 2]}, "300 °C": {"r²SCAN+rVV10": -2, "range_over_the_functionals": [-2, 5]}}, "in_r²SCAN+rVV10": {"geometry": {"about": "A bond here is a distance within 0.4 Å of the sum of two covalent radii, or 0.3 Å with H.", "binding": "Its C is bonded to 1 Co of the surface.", "bonds_to_the_surface": {"adsorbate C to surface Co": {"ang": [1.74], "bond_index_ICOBI": [0.71]}}, "height_of_its_lowest_C_over_the_outermost_Si_ang": 1.42, "its_most_changed_bonds_free_and_adsorbed_ang": {"C–O": [[1.126, 1.152]]}, "largest_move_in_the_slab_but_for_H_ang": {"Co": 0.34}, "shortest_distance_to_its_periodic_images_ang": 11.26}, "parts_of_the_energy_eV": {"straining_the_slab": 0.31, "straining_the_adsorbate": 0.04, "joining_the_two_in_those_shapes": -2.3}, "rVV10's_term_within_the_whole_eV": -0.14, "bader_charges_e": {"net_on_the_adsorbate's_atoms": -0.29, "at_its_closest_bonds_before_and_after": {"adsorbate C": [1.21, 0.88], "surface Co": [-1.02, -0.6]}}, "dipole_of_the_free_adsorbate_debye": 0.18, "work_function_clean_and_covered_eV": [5.33, 5.42], "d_band_centre_of_the_clean_site_from_the_fermi_level_eV": {"Co": -1.28}, "vibrations": {"about": "Harmonic and unscaled. The slab is fixed but for atoms bonded to the adsorbate (unless 6.5 or more times as heavy as their partner), so some modes are partly the slab's. The zero-point change is with all of it fixed. The adsorbed list has only modes with over 12% of their kinetic energy on the adsorbate. Modes against the surface are rough, and those under 100 cm⁻¹ aren't listed.", "free_per_cm": [2196], "adsorbed_per_cm": [2021, 551, 450, 449, 138], "change_of_zero_point_energy_on_adsorption_eV": 0.08}, "structure": {"about": "In Å, from the slab's nearest atom, with z along the outward normal.", "cell_ang": [[11.259, 0.0, 0.0], [-5.629, 9.75, 0.0], [0.0, 0.0, 25.0]], "adsorbate": ["C 0.00 0.00 1.74", "O -0.01 0.00 2.89"], "nearest_atoms_of_the_slab": ["Co 0.00 0.00 0.00", "Si 0.00 2.28 0.32", "Si -1.97 -1.14 0.32", "Si 1.97 -1.14 0.32", "Si -1.85 1.07 -1.09", "Si 1.86 1.07 -1.09", "Si 0.00 -2.14 -1.09", "Co -3.75 0.00 -0.34", "Co -1.88 3.25 -0.34", "Co 1.88 3.25 -0.34"]}}, "as_the_other_functionals_relaxed_it": {"rev-vdW-DF2": {"lattice_longer_by_percent": 0.8, "bond_from_its_C_to_Co_ang": 1.75}, "vdW-DF2": {"lattice_longer_by_percent": 3.1, "bond_from_its_C_to_Co_ang": 1.79}, "RPBE": {"lattice_longer_by_percent": 1.6, "bond_from_its_C_to_Co_ang": 1.76}}, "orbital_levels_from_the_vacuum_eV": {"about": "An empty level within 1.2 eV of the vacuum is left out.", "r²SCAN+rVV10": {"free_adsorbate": {"highest_filled": -9.43, "lowest_empty": -1.61}}}, "runs_below": "They are those on the slab with its adsorbate, and any that ran out of memory. The references' had like inputs, and are left out with their warnings. The first steps were stopped after six on purpose, which the DFT code can call a failure.", "run_times": ["relaxations with a learned potential, and not DFT (83 atoms): 17 s on one shared H100.", "search for poses with the learned potential PET-MAD-S 1.6.0 and D3 (83 atoms): 1,131 s on 16 vCPUs (AMD EPYC).", "r²SCAN+rVV10 first steps from several poses in the DFT code, 2 runs (83 atoms): 851 to 895 s each on 8 vCPUs (AMD EPYC).", "r²SCAN+rVV10 forces at displaced structures, for vibrations, in the DFT code (83 atoms): 2,297 s on 8 vCPUs (AMD EPYC).", "r²SCAN+rVV10 single point (83 atoms): 614 s on 8 vCPUs (AMD EPYC).", "rev-vdW-DF2 relaxation (83 atoms): 250 s on 8 vCPUs (AMD EPYC).", "rev-vdW-DF2 single point (83 atoms): 73 s on 8 vCPUs (AMD EPYC).", "vdW-DF2 relaxation (83 atoms): 261 s on 8 vCPUs (AMD EPYC).", "vdW-DF2 single point (83 atoms): 88 s on 8 vCPUs (AMD EPYC).", "RPBE relaxation (83 atoms): 129 s on 8 vCPUs (AMD EPYC).", "RPBE single point (83 atoms): 57 s on 8 vCPUs (AMD EPYC)."]}